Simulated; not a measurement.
{"formula": "Mg5Zn3", "space_group": "P6_3/mcm", "property": "plasma frequency and Fermi velocity", "method": {"name": "r²SCAN", "program": "The DFT code and BoltzTraP2 26.3.1", "known_error": "In our tests on 28 metals, its plasma frequencies missed the measured ones by 13% in the median and were mostly too high, most of all in the magnets Fe and FeSn, at 1.7 and 2.6 times the measured."}, "notes": ["BoltzTraP2 interpolated the bands from 952 irreducible k-points. The sums over the Fermi surface are at 300 K, without spin–orbit coupling. The plasma frequency is Drude's, unscreened. All electrons are taken to have one mean free path λ, which isn't calculated. Correlations that make electrons heavier are left out."], "caution": "The crystal's structure or ground state is in some doubt; see the notes after the results.", "values": {"plasma_frequency_eV": 5.04, "rms_fermi_velocity_1e5_m_per_s": 8.88, "resistivity_times_mean_free_path_1e-16_ohm_m2": 18.4, "lowest_plasma_frequency_eV": 4.93, "highest_plasma_frequency_eV": 5.25, "resistivity_times_mean_free_path_along_best_axis_1e-16_ohm_m2": 17.0, "resistivity_times_mean_free_path_along_worst_axis_1e-16_ohm_m2": 19.3}, "structure": {"cell": {"a": 7.926, "c": 5.634}, "sites": [["Mg", "4d", "1/3", "2/3", 0], ["Mg", "6g", 0.2469, 0, 0.25], ["Zn", "6g", 0.6017, 0, 0.25]], "relaxed_in": "r²SCAN", "starting_structure": "a calculated one, made by putting other elements into a structure from the Materials Project or the Crystallography Open Database and relaxing it with the learned potential PET-OMat"}, "ground_state": {"method": "r²SCAN", "program": "dft", "energy_above_hull_meV_per_atom": 31, "magnetic_order": "none"}, "notes_on_the_results": {"notes": ["The plasma frequency is 4.93 eV in the ab plane and 5.25 along c, with a root mean square of 5.04. On their own k-mesh, these sums have 0.24 states per eV and atom at the Fermi level.", "The resistivity times λ is 19.3 × 10⁻¹⁶ Ω m² in the ab plane and 17.0 along c, with a harmonic mean of 18.4.", "The remaining notes are on the crystal's structure and ground state.", "Learned potentials relaxed some other structures of this formula and put them higher, and DFT didn't calculate them, so one may still be lower."]}, "run_times": {"this_property": ["r²SCAN single point with band energies, 9 runs (16 atoms, 175 k-points): from 5 s (bands at 35 k-points) to 39 s (bands at 952 k-points) on 16 vCPUs (AMD EPYC), summing to 3.0 min.", "BoltzTraP2, band interpolation and Boltzmann transport, 5 runs (16 atoms, 7 bands): from 12 s (35 irreducible k-points) to 23 s (952 irreducible k-points) on 4 vCPUs (AMD EPYC), summing to 76 s.", "Together these used 52 vCPU-minutes."]}}